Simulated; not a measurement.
{"formula": "InBr3", "space_group": "R-3", "property": "point defect", "of": {"defect": "Al on In's site"}, "method": {"name": "HSE06 supercell at one k-point, with the atoms held where r²SCAN+rVV10 left them after a search in PBEsol, and corrected for its size", "program": "VASP 6.6.1, with our DFT code for the band gap and the permittivities, and pydefect 0.10.1 for the correction"}, "notes": ["Charges from +2 to −2 were calculated, in a supercell of 48 atoms whose images lie 12.0 Å apart. There, at one mean-value k-point, away from Γ, VASP relaxed 13 defect structures with PBEsol, and then, with r²SCAN+rVV10, the best at each charge that the defect held. A relaxation stops, often at its first step in the second functional, once it is predicted to gain under 4 meV more in the first or 8 meV in the second, and that gain is counted. One that runs out of steps may have up to 50 meV left. The size correction (after Kumagai and Oba) uses a static permittivity of 4.3 to 8.5 by axis.", "An electron that might trap itself beside it wasn't sought.", "The remaining notes are on the crystal's structure and ground state.", "The gap of a halide in r²SCAN+rVV10 is typically 25 to 35% too narrow, by our tests."], "caution": "Some of these results are doubtful; see the notes after them.", "values": {"stable_charges": null, "transition_levels": null}, "structure": {"cell": {"a": 6.721, "c": 18.9}, "sites": [["In", "6c", 0, 0, 0.1662], ["Br", "18f", 0.0011, 0.3467, 0.418]], "relaxed_in": "r²SCAN+rVV10", "starting_structure": "a calculated one from the Open Quantum Materials Database"}, "ground_state": {"method": "r²SCAN+rVV10", "program": "our DFT code", "energy_above_hull_meV_per_atom": 0, "magnetic_order": "none"}, "notes_on_the_results": {"notes": ["VASP then ran HSE06 on four of the defect's structures and on the perfect cell, with the atoms held. Those are the states that were stable in r²SCAN or might become so, and the hybrid hasn't tested any other charge. The valence-band top is the perfect cell's highest level, moved by r²SCAN's step from its k-point to the true top, and the gap of 3.8 eV is HSE06's by our DFT code.", "Its levels in HSE06 aren't settled, since the study in r²SCAN, with self-interaction taken out, traps a hole on it, and the hybrid binds it less than that study does, and by under 0.6 eV if at all, on a structure from that study.", "Counting from the valence-band top, the study from r²SCAN+rVV10's energies, in the same gap, has (+1/0) at 0.72 eV; (0/−2) at 3.80 eV. That study's energy at a charge of +1 isn't plain r²SCAN's, whose self-interaction tends to spread a carrier. The trapped hole's energy is taken from its orbital, as calculated in the same structure without that carrier. Not all of that study's levels are settled.", "These further numbers aren't settled. By HSE06's own states, at +1, 0, −1 and −2, (+1/0) lies 0.12 eV above the valence-band top, and (0/−2) lies 0.01 eV below the conduction-band bottom."], "on_the_method": {"known_error": "This sort of defect wasn't checked systematically, but donors' levels deeper than 0.1 eV were 0.3 eV from measured ones on average, and anion vacancies' 0.5 eV."}}, "run_times": {"this_property": ["Our DFT code, r²SCAN single point, 2 runs (8 atoms): 6 s (50 k-points) and 9 s (196 k-points) on 4 vCPUs (Intel Xeon).", "Our DFT code, r²SCAN single point with band energies, 4 runs (8 atoms): from 6 s (50 k-points, bands at 18 k-points) to 8 s (50 k-points, bands at 41 k-points) on 4 vCPUs (Intel Xeon), summing to 27 s.", "Our DFT code, HSE06 single point with band energies (8 atoms, 25 k-points, bands at 5 k-points): 52 s on 16 vCPUs (Intel Xeon).", "Our DFT code, r²SCAN DFPT Γ-point phonons, permittivity and Born charges with their ground state (8 atoms, 50 k-points, further k-points of its own for the field's response): 34 s on 16 vCPUs (Intel Xeon).", "pydefect, finite-size charge corrections, 21 runs: 2 to 5 s each on 4 vCPUs, summing to 55 s.", "Its runs, timed or not, include those on the perfect crystal, and the semilocal search for the defect's structures."]}}